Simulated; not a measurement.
{"formula": "Au12In3Sn", "space_group": "Pmm2", "property": "plasma frequency and Fermi velocity", "method": {"name": "r²SCAN", "program": "The DFT code and BoltzTraP2 26.3.1", "known_error": "In our tests on 28 metals, its plasma frequencies missed the measured ones by 13% in the median and were mostly too high, most of all in the magnets Fe and FeSn, at 1.7 and 2.6 times the measured."}, "notes": ["BoltzTraP2 interpolated the bands from 2170 irreducible k-points. The sums over the Fermi surface are at 300 K, without spin–orbit coupling. The plasma frequency is Drude's, unscreened. All electrons are taken to have one mean free path λ, which isn't calculated. Correlations that make electrons heavier are left out."], "values": {"plasma_frequency_eV": 6.8, "rms_fermi_velocity_1e5_m_per_s": 10.7, "resistivity_times_mean_free_path_1e-16_ohm_m2": 12.0, "lowest_plasma_frequency_eV": 6.2, "highest_plasma_frequency_eV": 7.82, "resistivity_times_mean_free_path_along_best_axis_1e-16_ohm_m2": 9.56, "resistivity_times_mean_free_path_along_worst_axis_1e-16_ohm_m2": 13.8}, "structure": {"cell": {"a": 4.721, "b": 12.249, "c": 5.134}, "sites": [["Au", "1a", 0, 0, -0.0189], ["Au", "1b", 0, 0.5, 0], ["Au", "2g", 0, 0.1229, 0.4866], ["Au", "2g", 0, 0.3719, 0.4953], ["Au", "2h", 0.5, 0.1238, 0.1581], ["Au", "2h", 0.5, 0.2461, 0.6661], ["Au", "2h", 0.5, 0.3703, 0.1636], ["In", "1c", 0.5, 0, 0.6506], ["In", "2g", 0, 0.2494, 0.9971], ["Sn", "1d", 0.5, 0.5, 0.655]], "relaxed_in": "r²SCAN", "starting_structure": "a calculated one from the Materials Project"}, "ground_state": {"method": "r²SCAN", "program": "dft", "energy_above_hull_meV_per_atom": 17, "magnetic_order": "none"}, "notes_on_the_results": {"notes": ["The plasma frequency is 7.82 eV along a, 6.25 along c and 6.20 along b, with a root mean square of 6.80. On their own k-mesh, these sums have 0.29 states per eV and atom at the Fermi level.", "The resistivity times λ is 9.56 × 10⁻¹⁶ Ω m² along a, 13.7 along c and 13.8 along b, with a harmonic mean of 12.0."]}, "run_times": {"this_property": ["r²SCAN single point with band energies, 13 runs (16 atoms, 168 k-points): from 40 s (bands at 315 k-points) to 3.8 min (bands at 542 k-points) on 16 vCPUs, summing to 22 min.", "BoltzTraP2, band interpolation and Boltzmann transport, 5 runs (16 atoms, 8 bands): from 10 s (56 irreducible k-points) to 30 s (2,170 irreducible k-points) on 4 vCPUs (AMD EPYC), summing to 78 s.", "Together these used 5.9 vCPU-hours."]}}